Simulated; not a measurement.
{"material": "PdSi on In₂AsP(001)", "family": "semiconductors under one contact", "design": {"semiconductor": "In2AsP", "face": "(001)", "contact": "PdSi"}, "name": "PdSi on In₂AsP(001)", "semiconductor": "In2AsP", "semiconductor_face": "(001)", "contact": "PdSi", "contact_structure": "MnP type", "contact_space_group": "Pnma", "spin": "none, so any magnetic order is left out", "terminating_element": null, "segregated_element": null, "method": "Periodic cells of alternating semiconductor and contact, each with two interfaces and its own orientation of the contact, which takes the strain. The learned potential PET-MAD chose each cell's endings and arrangement. Our DFT code then relaxed all but the semiconductor's middle in r²SCAN (PAW, 480 eV). A barrier joins r²SCAN's Fermi level to the bulk's HSE06 band edges through the electrostatic potential in that middle, with spin–orbit coupling in the valence edge. It and the interface energy are means of the cell's two interfaces. The interface energy is against the bulk semiconductor and the strained contact, whose strain energy is the learned potential's, at the chemical potentials given, which are in the middle of any range that is left free, and against the pure element for any added atoms. That with no reservoir has each cell at the potentials that favour it least, of those that the two crystals allow with the difference between the two mixed elements held as given. A relaxation has settled once its forces are under 0.12 eV/Å and the next step promises under 0.03 eV, or once they are under 0.35 eV/Å and two steps have gained under 0.03 eV.", "check_against_measurements": {"summary": "The calculated electron barriers were compared with 84 published values, for cleanly laid metals and a few silicides on 16 semiconductors, and their difference between two semiconductors under one contact was 0.42 eV off (root mean square), or 0.38 eV without two partly finished cases. Diamond, SiC, GaN and ZnO were then set aside, as their barriers had been 0.6 to 1.2 eV off in separate checks of changing the contact, and on the other eleven it was 0.30 eV off, against 0.58 eV for predicting none, with barriers that were 0.16 eV too low on average, and nearly 0.4 eV on ZnS, ZnTe and CdTe. The difference between two contacts on one III–V crystal was worse than predicting none, and so was that between two nitrides or other such compounds on Si or Ge. On Ge, counting a later comparison, six of the seven contacts that were calculated under 0.35 eV measure 0.49 to 0.60. The ordered alloys, InAs, GaSb, AlSb, AlP, BP, BAs, BeTe, CdSe, the polar faces of CdS, compound contacts on any of these but Si and Ge, hole barriers, interface energies and the effect of changing the face are unchecked.", "properties": {"electron barrier": {"bar": "missed, with an error in a change of 0.42 eV, against a bar of 0.40 and 1.50 for predicting no change, once two partly finished cases are counted", "least_change_taken_as_resolved": "0.45 eV"}}, "failed": {"a barrier's change between two contacts on one III–V crystal": "an error in a change of 0.22 eV, against a bar of 0.40 and 0.17 for predicting no change", "a barrier's change between two nitrides or other such compounds on Si or Ge": "an error in a change of 0.36 eV, against a bar of 0.40 and 0.26 for predicting no change"}}, "notes": ["arsenic's chemical potential is against its layers as r²SCAN relaxed them, which lie much further apart than in grey arsenic", "every interface is clean and at 0 K; the search lets the outer 3 to 4 Å of each crystal mix, which for a reactive metal can take up most or all of the contact, as that may be only 11 Å thick", "the search is short and can miss the lowest arrangement, and the barriers have no image lowering or band bending", "the k-mesh is shifted to leave out the zone's centre, so states at a band's very edge aren't sampled; a negative barrier means that the Fermi level lies in the band, and its size is rough", "VASP supplied the band edges' small steps from the k-mesh to the true extrema, and the spin–orbit shift", "the two mixed elements' chemical potentials differ as the energies of formation of InAs and InP do, or as nearly as the contact allows", "In₂AsP is an ordered crystal, which stands for the alloy with equal parts"], "caution": "Some of these results are doubtful; see the notes after them.", "electron_barrier_eV": 0.05, "hole_barrier_eV": 0.7, "hse06_band_gap_eV": 0.75, "interface_energy_J_per_m2": 0.67, "interface_energy_with_no_reservoir_J_per_m2": 1.26, "values_are": "means over the cells", "cells_without_a_result": 0, "barrier_standard_error_eV": 0.1, "barrier_standard_error_is": "from the 0.14 eV by which such a contact's cells usually scatter", "chemical_potentials_against_the_elements_eV": {"In": -0.37, "As": -0.39, "P": -0.37, "Pd": -0.51, "Si": -0.51}, "cells": [{"contact_face": "(100)", "contact_strains_percent": [2.9, -0.5], "area_angstrom2": 108.3, "formula": "As31In67P31Pd61Si50", "electron_barrier_eV": 0.07, "hole_barrier_eV": 0.68, "interface_energy_J_per_m2": 0.67, "k_mesh": [4, 2, 1], "largest_force_eV_per_angstrom": 0.065, "relaxation_settled": true, "thickest_mixed_layer_angstrom": 0.4, "contact_atoms": 111, "contact_atoms_over_3.6_angstrom_from_the_semiconductors": 80, "structure_from_the_learned_potential": {"lattice_angstrom": [[8.495, 4.248, 0.0], [-8.495, 8.496, 0.0], [3.479, -0.774, 47.877]], "species": ["Pd", "Pd", "Pd", "Pd", "Pd", "Pd", "Pd", "Pd", "Pd", "Pd", "Si", "Si", "Si", "Si", "Si", "Si", "Si", "Si", "Si", "Si", "Pd", "Pd", "Pd", "Pd", "Pd", "Pd", "Pd", "Pd", "Pd", "Pd", "P", "Pd", "In", "In", "In", "In", "In", "In", "P", "P", "P", "P", "P", "P", "In", "In", "In", "In", "In", "In", "As", "As", "As", "As", "As", "As", "In", "In", "In", "In", "In", "In", "P", "P", "P", "P", "P", "P", "In", "In", "In", "In", "In", "In", "As", "As", "As", "As", "As", "As", "In", "In", "In", "In", "In", "In", "P", "P", "P", "P", "P", "P", "In", "In", "In", "In", "In", "In", "As", "As", "As", "As", "As", "As", "In", "In", "In", "In", "In", "In", "P", "P", "P", "P", "P", "P", "In", "In", "In", "In", "In", "In", "As", "As", "As", "As", "As", "As", "In", "In", "In", "In", "In", "In", "P", "P", "P", "P", "P", "P", "In", "In", "In", "In", "In", "In", "As", "As", "As", "As", "As", "As", "In", "In", "In", "In", "In", "In", "In", "As", "Pd", "Pd", "Pd", "Pd", "Pd", "Pd", "Pd", "Pd", "Pd", "Pd", "Si", "Si", "Si", "Si", "Si", "Si", "Si", "Si", "Si", "Si", "Pd", "Pd", "Pd", "Pd", "Pd", "Pd", "Pd", "Pd", "Pd", "Pd", "Si", "Si", "Si", "Si", "Si", "Si", "Si", "Si", "Si", "Si", "Pd", "Pd", "Pd", "Pd", "Pd", "Pd", "Pd", "Pd", "Pd", "Pd", "Si", "Si", "Si", "Si", "Si", "Si", "Si", "Si", "Si", "Si", "Pd", "Pd", "Pd", "Pd", "Pd", "Pd", "Pd", "Pd", "Pd", "Pd", "Si", "Si", "Si", "Si", "Si", "Si", "Si", "Si", "Si", "Si"], "cartesian_positions_angstrom": [[0.38, 6.706, -19.79], [7.158, 5.019, -19.791], [3.809, 5.849, -19.766], [-6.418, 8.402, -19.746], [4.828, 3.147, -19.733], [1.462, 4.014, -19.729], [-0.253, 10.799, -19.723], [-3.032, 7.558, -19.705], [-5.34, 5.692, -19.712], [-1.946, 4.862, -19.699], [2.481, 7.694, -18.679], [-0.958, 8.547, -18.66], [-2.584, 2.633, -18.653], [0.779, 1.789, -18.652], [-4.379, 9.326, -18.613], [6.673, 3.455, -17.94], [1.647, 11.064, -17.89], [-0.035, 5.213, -17.852], [3.298, 4.412, -17.799], [-3.484, 6.055, -17.766], [0.606, 7.474, -17.163], [4.04, 6.693, -17.147], [-1.061, 1.469, -17.13], [-6.31, 9.021, -17.061], [4.569, 2.511, -17.048], [-0.409, 10.205, -17.014], [-2.726, 8.301, -17.009], [1.301, 3.434, -16.982], [-2.068, 4.304, -16.959], [2.941, 9.311, -16.949], [6.081, 4.155, -15.812], [3.699, 4.528, -15.374], [-2.075, 6.388, -15.11], [2.103, 6.772, -15.06], [-6.351, 7.062, -15.046], [-2.205, 10.075, -14.879], [-2.006, 2.671, -14.84], [2.184, 2.003, -14.824], [0.038, 10.644, -13.602], [-4.253, 6.388, -13.624], [4.261, 6.317, -13.595], [0.01, 6.446, -13.552], [0.048, 2.191, -13.38], [-4.232, 10.519, -13.338], [4.185, 8.531, -12.123], [0.048, 8.557, -12.084], [8.432, 4.231, -12.068], [4.27, 4.237, -12.031], [0.052, 4.348, -12.019], [-4.247, 8.366, -11.954], [-2.151, 4.274, -10.566], [2.132, 8.496, -10.495], [-2.072, 8.494, -10.501], [-6.418, 8.465, -10.5], [2.154, 4.27, -10.475], [6.367, 4.26, -10.47], [2.13, 6.384, -8.934], [-6.376, 6.371, -8.936], [-2.128, 10.613, -8.947], [-2.124, 2.166, -8.966], [-2.122, 6.369, -8.956], [2.122, 2.11, -8.962], [4.247, 6.372, -7.501], [-4.247, 6.372, -7.501], [0.0, 10.62, -7.501], [0.0, 2.124, -7.501], [0.0, 6.372, -7.501], [4.247, 2.124, -7.501], [-4.247, 4.248, -6.048], [-4.247, 8.496, -6.048], [0.0, 0.0, -6.048], [0.0, 4.248, -6.048], [0.0, 8.496, -6.048], [4.247, 4.248, -6.048], [2.124, 8.496, -4.501], [-6.371, 8.496, -4.501], [6.371, 4.248, -4.501], [-2.124, 4.248, -4.501], [-2.124, 8.496, -4.501], [2.124, 4.248, -4.501], [2.124, 6.372, -2.952], [-6.371, 6.372, -2.952], [-2.124, 10.62, -2.952], [-2.124, 2.124, -2.952], [-2.124, 6.372, -2.952], [2.124, 2.124, -2.952], [4.247, 6.372, -1.5], [-4.247, 6.372, -1.5], [0.0, 10.62, -1.5], [0.0, 2.124, -1.5], [0.0, 6.372, -1.5], [4.247, 2.124, -1.5], [-4.247, 4.248, -0.047], [-4.247, 8.496, -0.047], [0.0, 0.0, -0.047], [0.0, 4.248, -0.047], [0.0, 8.496, -0.047], [4.247, 4.248, -0.047], [2.124, 8.496, 1.5], [-6.371, 8.496, 1.5], [6.371, 4.248, 1.5], [-2.124, 4.248, 1.5], [-2.124, 8.496, 1.5], [2.124, 4.248, 1.5], [2.124, 6.372, 3.048], [-6.371, 6.372, 3.048], [-2.124, 10.62, 3.048], [-2.124, 2.124, 3.048], [-2.124, 6.372, 3.048], [2.124, 2.124, 3.048], [4.247, 6.372, 4.501], [-4.247, 6.372, 4.501], [0.0, 10.62, 4.501], [0.0, 2.124, 4.501], [0.0, 6.372, 4.501], [4.247, 2.124, 4.501], [-4.247, 4.248, 5.954], [-4.247, 8.496, 5.954], [0.0, 0.0, 5.954], [0.0, 4.248, 5.954], [0.0, 8.496, 5.954], [4.247, 4.248, 5.954], [2.124, 8.496, 7.501], [-6.371, 8.496, 7.501], [6.371, 4.248, 7.501], [-2.124, 4.248, 7.501], [-2.124, 8.496, 7.501], [2.124, 4.248, 7.501], [2.083, 6.37, 9.047], [-6.385, 6.38, 9.044], [-2.094, 10.619, 9.066], [-2.141, 2.124, 9.033], [-2.129, 6.378, 9.057], [2.136, 2.116, 9.036], [4.226, 6.384, 10.47], [-0.004, 2.11, 10.47], [-4.242, 10.532, 10.486], [-4.267, 6.428, 10.499], [0.031, 10.661, 10.551], [-0.022, 6.357, 10.551], [4.238, 4.209, 11.817], [-4.29, 4.295, 11.878], [-0.009, 8.518, 11.972], [0.004, 4.181, 11.958], [0.085, 0.074, 12.014], [-4.256, 8.472, 12.073], [6.352, 3.974, 13.37], [2.182, 4.161, 13.451], [-2.21, 4.16, 13.502], [2.129, 8.506, 13.564], [-2.087, 8.476, 13.637], [-6.335, 8.631, 13.72], [5.814, 5.957, 14.918], [-1.404, 6.35, 15.042], [1.978, 6.224, 15.053], [1.672, 10.672, 15.124], [-1.955, 10.575, 15.306], [2.822, 2.317, 15.323], [-4.091, 4.328, 15.685], [-0.422, 3.086, 16.109], [4.004, 6.103, 17.04], [-6.342, 8.59, 17.128], [4.773, 3.174, 17.117], [0.414, 6.869, 17.165], [-2.875, 7.652, 17.171], [7.249, 5.125, 17.187], [1.656, 4.144, 17.224], [-0.057, 10.812, 17.223], [-1.813, 4.919, 17.311], [-5.363, 5.898, 17.359], [-4.247, 9.462, 17.94], [0.839, 1.876, 18.006], [-0.882, 8.683, 18.019], [2.501, 7.841, 18.025], [-2.464, 2.709, 18.093], [6.722, 3.406, 18.711], [3.442, 4.429, 18.793], [-3.386, 6.072, 18.866], [0.066, 5.229, 18.887], [-6.828, 6.978, 18.917], [4.081, 6.641, 19.831], [0.682, 7.49, 19.876], [-6.086, 9.194, 19.886], [4.687, 2.536, 19.871], [-2.732, 8.345, 19.896], [-0.997, 1.521, 19.901], [1.338, 3.388, 19.918], [-0.429, 10.185, 19.918], [3.02, 9.337, 19.97], [-2.043, 4.246, 19.974], [5.412, 4.788, 20.791], [-8.185, 8.201, 20.835], [2.022, 5.66, 20.822], [-4.794, 7.357, 20.835], [-1.404, 6.528, 20.844], [-3.941, 3.956, 21.667], [-0.527, 3.105, 21.676], [1.149, 9.053, 21.67], [2.863, 2.26, 21.676], [-2.256, 9.912, 21.672], [3.88, 5.95, 22.61], [7.261, 5.096, 22.632], [0.471, 6.797, 22.629], [-6.339, 8.496, 22.637], [-2.936, 7.651, 22.646], [-1.853, 4.956, 22.668], [1.556, 4.107, 22.651], [-5.256, 5.804, 22.667], [4.939, 3.259, 22.635], [-0.159, 10.894, 22.651], [-2.541, 2.694, 23.6], [0.857, 1.851, 23.601], [2.555, 7.786, 23.602], [-4.247, 9.498, 23.602], [-0.848, 8.635, 23.604], [-3.401, 6.085, 24.449], [0.008, 5.24, 24.443], [-6.8, 6.938, 24.443], [3.408, 4.398, 24.434], [6.796, 3.539, 24.438], [4.09, 6.653, 25.378], [-0.998, 1.554, 25.383], [0.688, 7.492, 25.404], [-6.098, 9.203, 25.384], [-2.711, 8.346, 25.401], [-2.079, 4.247, 25.413], [1.327, 3.403, 25.416], [3.001, 9.342, 25.417], [4.719, 2.555, 25.405], [-0.39, 10.19, 25.409], [5.413, 4.817, 26.373], [-8.192, 8.199, 26.363], [1.998, 5.657, 26.382], [-4.796, 7.354, 26.369], [-1.395, 6.503, 26.384], [-3.938, 3.953, 27.212], [-0.526, 3.106, 27.206], [1.133, 9.04, 27.227], [2.866, 2.27, 27.215], [-2.249, 9.892, 27.228]]}, "structure_relaxed_in_r2scan": {"lattice_angstrom": [[8.495, 4.248, 0.0], [-8.495, 8.496, 0.0], [3.49, -0.777, 47.885]], "species": ["Pd", "Pd", "Pd", "Pd", "Pd", "Pd", "Pd", "Pd", "Pd", "Pd", "Si", "Si", "Si", "Si", "Si", "Si", "Si", "Si", "Si", "Si", "Pd", "Pd", "Pd", "Pd", "Pd", "Pd", "Pd", "Pd", "Pd", "Pd", "P", "Pd", "In", "In", "In", "In", "In", "In", "P", "P", "P", "P", "P", "P", "In", "In", "In", "In", "In", "In", "As", "As", "As", "As", "As", "As", "In", "In", "In", "In", "In", "In", "P", "P", "P", "P", "P", "P", "In", "In", "In", "In", "In", "In", "As", "As", "As", "As", "As", "As", "In", "In", "In", "In", "In", "In", "P", "P", "P", "P", "P", "P", "In", "In", "In", "In", "In", "In", "As", "As", "As", "As", "As", "As", "In", "In", "In", "In", "In", "In", "P", "P", "P", "P", "P", "P", "In", "In", "In", "In", "In", "In", "As", "As", "As", "As", "As", "As", "In", "In", "In", "In", "In", "In", "P", "P", "P", "P", "P", "P", "In", "In", "In", "In", "In", "In", "As", "As", "As", "As", "As", "As", "In", "In", "In", "In", "In", "In", "In", "As", "Pd", "Pd", "Pd", "Pd", "Pd", "Pd", "Pd", "Pd", "Pd", "Pd", "Si", "Si", "Si", "Si", "Si", "Si", "Si", "Si", "Si", "Si", "Pd", "Pd", "Pd", "Pd", "Pd", "Pd", "Pd", "Pd", "Pd", "Pd", "Si", "Si", "Si", "Si", "Si", "Si", "Si", "Si", "Si", "Si", "Pd", "Pd", "Pd", "Pd", "Pd", "Pd", "Pd", "Pd", "Pd", "Pd", "Si", "Si", "Si", "Si", "Si", "Si", "Si", "Si", "Si", "Si", "Pd", "Pd", "Pd", "Pd", "Pd", "Pd", "Pd", "Pd", "Pd", "Pd", "Si", "Si", "Si", "Si", "Si", "Si", "Si", "Si", "Si", "Si"], "cartesian_positions_angstrom": [[0.392, 6.724, -19.78], [7.174, 5.025, -19.802], [3.802, 5.866, -19.762], [-6.416, 8.406, -19.736], [4.814, 3.142, -19.741], [1.435, 4.016, -19.738], [-0.282, 10.789, -19.716], [-3.036, 7.569, -19.698], [-5.36, 5.682, -19.705], [-1.952, 4.862, -19.704], [2.505, 7.683, -18.662], [-0.953, 8.529, -18.66], [-2.57, 2.637, -18.67], [0.78, 1.801, -18.653], [-4.403, 9.305, -18.582], [6.712, 3.453, -17.95], [1.663, 11.054, -17.876], [-0.034, 5.2, -17.868], [3.322, 4.403, -17.819], [-3.5, 6.047, -17.782], [0.637, 7.455, -17.161], [4.069, 6.676, -17.133], [-1.063, 1.49, -17.153], [-6.34, 9.038, -17.062], [4.62, 2.511, -17.075], [-0.4, 10.174, -17.018], [-2.719, 8.294, -17.008], [1.335, 3.461, -17.0], [-2.07, 4.325, -16.984], [2.953, 9.299, -16.939], [6.128, 4.142, -15.813], [3.694, 4.478, -15.386], [-2.07, 6.341, -15.115], [2.117, 6.725, -15.068], [-6.354, 7.083, -15.062], [-2.216, 10.077, -14.883], [-2.029, 2.646, -14.883], [2.145, 2.005, -14.83], [0.03, 10.632, -13.615], [-4.252, 6.4, -13.63], [4.265, 6.326, -13.595], [0.026, 6.44, -13.558], [0.023, 2.192, -13.379], [-4.248, 10.513, -13.342], [4.179, 8.537, -12.129], [0.048, 8.552, -12.092], [8.411, 4.223, -12.086], [4.269, 4.232, -12.035], [0.049, 4.343, -12.022], [-4.266, 8.366, -11.953], [-2.157, 4.277, -10.567], [2.126, 8.499, -10.494], [-2.078, 8.494, -10.507], [-6.44, 8.463, -10.503], [2.152, 4.267, -10.476], [6.361, 4.26, -10.466], [2.13, 6.382, -8.941], [-6.376, 6.371, -8.942], [-2.128, 10.609, -8.951], [-2.123, 2.168, -8.969], [-2.122, 6.37, -8.964], [2.121, 2.106, -8.967], [4.247, 6.372, -7.501], [-4.247, 6.372, -7.501], [0.0, 10.62, -7.501], [0.0, 2.124, -7.501], [0.0, 6.372, -7.501], [4.247, 2.124, -7.501], [-4.247, 4.248, -6.048], [-4.247, 8.496, -6.048], [0.0, 0.0, -6.048], [0.0, 4.248, -6.048], [0.0, 8.496, -6.048], [4.247, 4.248, -6.048], [2.124, 8.496, -4.501], [-6.371, 8.496, -4.501], [6.371, 4.248, -4.501], [-2.124, 4.248, -4.501], [-2.124, 8.496, -4.501], [2.124, 4.248, -4.501], [2.124, 6.372, -2.952], [-6.371, 6.372, -2.952], [-2.124, 10.62, -2.952], [-2.124, 2.124, -2.952], [-2.124, 6.372, -2.952], [2.124, 2.124, -2.952], [4.247, 6.372, -1.5], [-4.247, 6.372, -1.5], [0.0, 10.62, -1.5], [0.0, 2.124, -1.5], [0.0, 6.372, -1.5], [4.247, 2.124, -1.5], [-4.247, 4.248, -0.047], [-4.247, 8.496, -0.047], [0.0, 0.0, -0.047], [0.0, 4.248, -0.047], [0.0, 8.496, -0.047], [4.247, 4.248, -0.047], [2.124, 8.496, 1.5], [-6.371, 8.496, 1.5], [6.371, 4.248, 1.5], [-2.124, 4.248, 1.5], [-2.124, 8.496, 1.5], [2.124, 4.248, 1.5], [2.124, 6.372, 3.048], [-6.371, 6.372, 3.048], [-2.124, 10.62, 3.048], [-2.124, 2.124, 3.048], [-2.124, 6.372, 3.048], [2.124, 2.124, 3.048], [4.247, 6.372, 4.501], [-4.247, 6.372, 4.501], [0.0, 10.62, 4.501], [0.0, 2.124, 4.501], [0.0, 6.372, 4.501], [4.247, 2.124, 4.501], [-4.247, 4.248, 5.954], [-4.247, 8.496, 5.954], [0.0, 0.0, 5.954], [0.0, 4.248, 5.954], [0.0, 8.496, 5.954], [4.247, 4.248, 5.954], [2.124, 8.496, 7.501], [-6.371, 8.496, 7.501], [6.371, 4.248, 7.501], [-2.124, 4.248, 7.501], [-2.124, 8.496, 7.501], [2.124, 4.248, 7.501], [2.089, 6.371, 9.055], [-6.39, 6.376, 9.051], [-2.094, 10.619, 9.072], [-2.144, 2.124, 9.037], [-2.131, 6.376, 9.058], [2.14, 2.115, 9.035], [4.23, 6.404, 10.478], [-0.002, 2.112, 10.461], [-4.247, 10.539, 10.484], [-4.268, 6.432, 10.497], [0.03, 10.661, 10.558], [-0.028, 6.359, 10.545], [4.231, 4.219, 11.816], [-4.295, 4.314, 11.91], [-0.036, 8.51, 11.984], [0.006, 4.18, 11.952], [0.091, 0.088, 12.027], [-4.264, 8.475, 12.077], [6.353, 3.964, 13.341], [2.176, 4.18, 13.443], [-2.204, 4.156, 13.525], [2.106, 8.519, 13.555], [-2.117, 8.478, 13.637], [-6.335, 8.651, 13.731], [5.821, 5.893, 14.955], [-1.405, 6.346, 15.044], [2.011, 6.249, 15.067], [1.684, 10.674, 15.127], [-1.965, 10.572, 15.308], [2.818, 2.341, 15.333], [-4.034, 4.296, 15.754], [-0.41, 3.08, 16.086], [3.993, 6.08, 17.059], [-6.321, 8.561, 17.138], [4.784, 3.154, 17.125], [0.415, 6.878, 17.168], [-2.86, 7.641, 17.172], [7.264, 5.12, 17.199], [1.653, 4.14, 17.238], [-0.06, 10.814, 17.216], [-1.788, 4.904, 17.323], [-5.338, 5.914, 17.358], [-4.227, 9.448, 17.935], [0.862, 1.866, 17.993], [-0.86, 8.693, 17.994], [2.491, 7.853, 17.975], [-2.47, 2.701, 18.075], [6.736, 3.417, 18.723], [3.454, 4.41, 18.786], [-3.371, 6.063, 18.858], [0.083, 5.23, 18.898], [-6.824, 6.967, 18.918], [4.06, 6.626, 19.816], [0.665, 7.482, 19.871], [-6.122, 9.183, 19.865], [4.688, 2.53, 19.858], [-2.715, 8.334, 19.874], [-1.011, 1.519, 19.906], [1.365, 3.384, 19.919], [-0.411, 10.19, 19.903], [3.026, 9.339, 19.955], [-2.063, 4.25, 19.975], [5.401, 4.798, 20.802], [-8.198, 8.211, 20.854], [2.004, 5.66, 20.822], [-4.789, 7.371, 20.84], [-1.409, 6.528, 20.861], [-3.944, 3.953, 21.659], [-0.53, 3.113, 21.662], [1.153, 9.068, 21.666], [2.864, 2.261, 21.669], [-2.258, 9.914, 21.66], [3.868, 5.944, 22.595], [7.266, 5.105, 22.63], [0.483, 6.8, 22.623], [-6.321, 8.497, 22.633], [-2.927, 7.654, 22.643], [-1.857, 4.956, 22.671], [1.548, 4.104, 22.652], [-5.248, 5.803, 22.658], [4.942, 3.26, 22.63], [-0.172, 10.897, 22.648], [-2.556, 2.687, 23.611], [0.866, 1.839, 23.612], [2.559, 7.778, 23.616], [-4.238, 9.485, 23.619], [-0.843, 8.621, 23.624], [-3.397, 6.074, 24.435], [0.006, 5.232, 24.429], [-6.793, 6.926, 24.424], [3.409, 4.39, 24.419], [6.802, 3.537, 24.422], [4.079, 6.651, 25.393], [-0.997, 1.555, 25.384], [0.689, 7.491, 25.419], [-6.097, 9.2, 25.39], [-2.71, 8.339, 25.418], [-2.075, 4.246, 25.425], [1.329, 3.402, 25.428], [3.008, 9.346, 25.429], [4.732, 2.561, 25.414], [-0.38, 10.196, 25.42], [5.418, 4.825, 26.368], [-8.182, 8.211, 26.373], [2.0, 5.663, 26.387], [-4.791, 7.357, 26.375], [-1.391, 6.503, 26.391], [-3.941, 3.964, 27.201], [-0.524, 3.114, 27.19], [1.126, 9.043, 27.22], [2.863, 2.272, 27.201], [-2.254, 9.899, 27.219]]}}, {"contact_face": "(100)", "contact_strains_percent": [4.4, -2.0], "area_angstrom2": 108.3, "formula": "As30In68P30Pd61Si50", "electron_barrier_eV": 0.03, "hole_barrier_eV": 0.72, "interface_energy_J_per_m2": 0.66, "rough_electron_barriers_at_the_semiconductors_upper_and_lower_faces_from_the_field_in_its_middle_eV": [0.2, -0.14], "k_mesh": [4, 2, 1], "largest_force_eV_per_angstrom": 0.097, "relaxation_settled": true, "thickest_mixed_layer_angstrom": 0.7, "contact_atoms": 111, "contact_atoms_over_3.6_angstrom_from_the_semiconductors": 80, "structure_from_the_learned_potential": {"lattice_angstrom": [[4.247, 4.248, 0.0], [-12.742, 12.744, 0.0], [5.718, -6.369, 47.766]], "species": ["Pd", "Pd", "Pd", "Pd", "Pd", "Pd", "Pd", "Pd", "Pd", "Pd", "Si", "Si", "Si", "Si", "Si", "Si", "Si", "Si", "Si", "Si", "Pd", "Pd", "Pd", "Pd", "Pd", "Pd", "Pd", "Pd", "Pd", "Pd", "In", "In", "In", "In", "In", "In", "In", "In", "P", "P", "P", "P", "P", "P", "In", "In", "In", "In", "In", "In", "As", "As", "As", "As", "As", "As", "In", "In", "In", "In", "In", "In", "P", "P", "P", "P", "P", "P", "In", "In", "In", "In", "In", "In", "As", "As", "As", "As", "As", "As", "In", "In", "In", "In", "In", "In", "P", "P", "P", "P", "P", "P", "In", "In", "In", "In", "In", "In", "As", "As", "As", "As", "As", "As", "In", "In", "In", "In", "In", "In", "P", "P", "P", "P", "P", "P", "In", "In", "In", "In", "In", "In", "As", "As", "As", "As", "As", "As", "In", "In", "In", "In", "In", "In", "P", "P", "P", "P", "P", "P", "In", "In", "In", "In", "In", "In", "As", "As", "As", "As", "As", "As", "In", "In", "In", "In", "In", "Pd", "In", "Pd", "Pd", "Pd", "Pd", "Pd", "Pd", "Pd", "Pd", "Pd", "Pd", "Si", "Si", "Si", "Si", "Si", "Si", "Si", "Si", "Si", "Si", "Pd", "Pd", "Pd", "Pd", "Pd", "Pd", "Pd", "Pd", "Pd", "Pd", "Si", "Si", "Si", "Si", "Si", "Si", "Si", "Si", "Si", "Si", "Pd", "Pd", "Pd", "Pd", "Pd", "Pd", "Pd", "Pd", "Pd", "Pd", "Si", "Si", "Si", "Si", "Si", "Si", "Si", "Si", "Si", "Si", "Pd", "Pd", "Pd", "Pd", "Pd", "Pd", "Pd", "Pd", "Pd", "Pd", "Si", "Si", "Si", "Si", "Si", "Si", "Si", "Si", "Si", "Si"], "cartesian_positions_angstrom": [[-2.811, 10.085, -19.896], [-0.194, 7.476, -19.898], [-7.908, 15.191, -19.865], [-4.143, 6.148, -19.885], [0.925, 1.065, -19.868], [2.276, 4.978, -19.83], [-5.404, 12.666, -19.798], [-9.283, 11.301, -19.793], [-6.708, 8.744, -19.77], [-1.574, 3.622, -19.787], [-2.453, 7.806, -18.918], [2.547, 2.697, -18.803], [-5.061, 10.453, -18.738], [-7.682, 12.984, -18.707], [0.101, 5.229, -18.65], [-5.889, 6.957, -18.035], [-3.394, 4.358, -18.002], [-8.522, 9.572, -17.955], [-0.898, 1.888, -17.923], [-11.05, 11.991, -17.927], [-3.276, 9.503, -17.249], [-0.796, 7.011, -17.232], [-3.64, 6.597, -17.205], [-8.554, 14.718, -17.169], [1.319, 1.449, -17.167], [1.894, 4.361, -17.118], [-5.929, 12.245, -17.066], [-6.293, 9.244, -17.064], [-8.866, 11.744, -17.02], [-1.276, 4.099, -17.003], [-3.572, 11.721, -15.667], [-1.108, 9.206, -15.635], [-6.414, 14.439, -15.331], [-4.566, 8.349, -15.208], [-2.017, 2.084, -15.168], [-1.854, 5.838, -14.978], [2.215, 2.709, -14.964], [-6.758, 10.907, -14.91], [-8.411, 14.91, -13.626], [-4.085, 6.232, -13.603], [0.075, 2.134, -13.595], [-8.807, 10.637, -13.505], [0.193, 6.333, -13.512], [-4.53, 10.691, -13.459], [-8.61, 12.828, -12.107], [-12.639, 12.77, -12.114], [0.09, 4.199, -12.056], [0.059, 8.38, -11.989], [-4.24, 8.488, -11.991], [-4.355, 12.815, -11.987], [-6.411, 8.492, -10.527], [-2.096, 8.492, -10.504], [2.212, 4.247, -10.532], [-2.047, 4.255, -10.5], [-6.486, 12.755, -10.5], [-10.624, 12.774, -10.459], [-6.381, 10.634, -8.953], [-10.629, 10.628, -8.945], [-2.121, 6.359, -8.934], [-2.127, 10.631, -8.94], [2.129, 2.162, -8.939], [2.135, 6.357, -8.958], [-4.247, 10.62, -7.501], [-8.495, 10.62, -7.501], [0.0, 6.372, -7.501], [-4.247, 6.372, -7.501], [-8.495, 14.868, -7.501], [0.0, 2.124, -7.501], [-4.247, 12.744, -6.048], [-8.495, 12.744, -6.048], [0.0, 8.496, -6.048], [-4.247, 8.496, -6.048], [0.0, 0.0, -6.048], [0.0, 4.248, -6.048], [-6.371, 12.744, -4.501], [-10.618, 12.744, -4.501], [-2.124, 8.496, -4.501], [-6.371, 8.496, -4.501], [2.124, 4.248, -4.501], [-2.124, 4.248, -4.501], [-6.371, 10.62, -2.952], [-10.618, 10.62, -2.952], [-2.124, 6.372, -2.952], [-2.124, 10.62, -2.952], [2.124, 2.124, -2.952], [2.124, 6.372, -2.952], [-4.247, 10.62, -1.5], [-8.495, 10.62, -1.5], [0.0, 6.372, -1.5], [-4.247, 6.372, -1.5], [-8.495, 14.868, -1.5], [0.0, 2.124, -1.5], [-4.247, 12.744, -0.047], [-8.495, 12.744, -0.047], [0.0, 8.496, -0.047], [-4.247, 8.496, -0.047], [0.0, 0.0, -0.047], [0.0, 4.248, -0.047], [-6.371, 12.744, 1.5], [-10.618, 12.744, 1.5], [-2.124, 8.496, 1.5], [-6.371, 8.496, 1.5], [2.124, 4.248, 1.5], [-2.124, 4.248, 1.5], [-6.371, 10.62, 3.048], [-10.618, 10.62, 3.048], [-2.124, 6.372, 3.048], [-2.124, 10.62, 3.048], [2.124, 2.124, 3.048], [2.124, 6.372, 3.048], [-4.247, 10.62, 4.501], [-8.495, 10.62, 4.501], [0.0, 6.372, 4.501], [-4.247, 6.372, 4.501], [-8.495, 14.868, 4.501], [0.0, 2.124, 4.501], [-4.247, 12.744, 5.954], [-8.495, 12.744, 5.954], [0.0, 8.496, 5.954], [-4.247, 8.496, 5.954], [0.0, 0.0, 5.954], [0.0, 4.248, 5.954], [-6.371, 12.744, 7.501], [-10.618, 12.744, 7.501], [-2.124, 8.496, 7.501], [-6.371, 8.496, 7.501], [2.124, 4.248, 7.501], [-2.124, 4.248, 7.501], [-6.359, 10.608, 9.039], [-10.608, 10.625, 9.016], [-2.117, 6.373, 9.072], [-2.123, 10.607, 9.051], [2.07, 2.132, 9.038], [2.106, 6.385, 9.067], [-8.506, 14.896, 10.422], [-8.495, 10.594, 10.466], [-4.246, 10.554, 10.508], [-4.254, 6.292, 10.52], [-0.021, 2.183, 10.549], [0.002, 6.429, 10.56], [-8.427, 12.774, 11.82], [4.209, 4.24, 11.893], [-4.28, 12.706, 11.907], [-4.247, 8.401, 11.95], [-0.014, 4.332, 12.025], [-4.222, 4.259, 12.127], [-10.565, 12.69, 13.338], [-6.416, 8.429, 13.491], [-6.413, 12.644, 13.482], [2.18, 4.326, 13.565], [-2.202, 8.245, 13.644], [-2.055, 4.409, 13.745], [-2.939, 10.524, 14.826], [1.987, 2.028, 14.867], [-10.217, 10.596, 14.879], [-6.721, 10.502, 15.103], [-1.652, 2.15, 15.283], [-2.033, 6.416, 15.338], [-4.046, 4.886, 16.033], [-4.689, 11.192, 16.864], [3.033, 3.637, 16.907], [-2.28, 8.788, 16.951], [-7.393, 13.793, 16.986], [0.386, 6.478, 16.994], [-11.042, 12.336, 17.019], [0.468, 2.1, 17.027], [-8.692, 10.142, 17.034], [-6.052, 7.398, 17.094], [-1.542, 4.224, 17.262], [-9.603, 14.134, 17.762], [-1.968, 6.588, 17.79], [-6.906, 11.601, 17.811], [0.88, 4.282, 17.843], [-4.498, 9.071, 17.858], [-7.831, 8.332, 18.502], [-10.387, 10.745, 18.675], [-0.12, 0.503, 18.715], [-5.402, 5.774, 18.747], [-2.8, 3.099, 18.91], [-3.121, 5.443, 19.635], [2.399, 3.188, 19.64], [-0.25, 5.737, 19.665], [-0.462, 2.831, 19.648], [-5.218, 10.902, 19.649], [-2.74, 8.289, 19.677], [-7.772, 13.39, 19.716], [-8.094, 10.499, 19.713], [-10.628, 13.038, 19.726], [-5.644, 8.055, 19.758], [-0.464, 8.024, 20.616], [-2.991, 10.567, 20.617], [-5.526, 13.115, 20.628], [-8.075, 15.643, 20.619], [2.102, 5.46, 20.585], [-1.309, 4.582, 21.488], [-3.86, 7.146, 21.476], [-6.381, 9.737, 21.471], [-8.93, 12.241, 21.49], [1.247, 2.053, 21.453], [0.352, 6.244, 22.421], [-2.197, 8.802, 22.416], [-4.733, 11.353, 22.416], [-7.278, 13.902, 22.431], [2.896, 3.703, 22.408], [-3.555, 4.891, 22.442], [-6.105, 7.449, 22.454], [-8.64, 9.993, 22.446], [-11.202, 12.545, 22.445], [-1.004, 2.332, 22.439], [-1.907, 6.534, 23.398], [-4.447, 9.096, 23.393], [-6.987, 11.642, 23.396], [-9.544, 14.2, 23.392], [0.63, 3.993, 23.402], [-2.763, 3.14, 24.24], [-5.306, 5.691, 24.23], [-7.848, 8.243, 24.235], [-10.384, 10.796, 24.231], [-0.209, 0.605, 24.229], [-0.168, 5.746, 25.21], [-2.703, 8.279, 25.174], [-5.245, 10.833, 25.186], [-7.784, 13.381, 25.166], [2.376, 3.213, 25.167], [-3.053, 5.397, 25.214], [-5.589, 7.95, 25.188], [-8.13, 10.497, 25.207], [-10.686, 13.056, 25.183], [-0.512, 2.86, 25.227], [-0.451, 8.009, 26.182], [-3.0, 10.538, 26.138], [-5.506, 13.091, 26.16], [-8.097, 15.635, 26.129], [2.084, 5.476, 26.199], [-1.317, 4.612, 27.04], [-3.843, 7.154, 27.011], [-6.382, 9.688, 27.001], [-8.912, 12.234, 26.988], [1.239, 2.057, 26.99]]}, "structure_relaxed_in_r2scan": {"lattice_angstrom": [[4.247, 4.248, 0.0], [-12.742, 12.744, 0.0], [5.756, -6.353, 47.745]], "species": ["Pd", "Pd", "Pd", "Pd", "Pd", "Pd", "Pd", "Pd", "Pd", "Pd", "Si", "Si", "Si", "Si", "Si", "Si", "Si", "Si", "Si", "Si", "Pd", "Pd", "Pd", "Pd", "Pd", "Pd", "Pd", "Pd", "Pd", "Pd", "In", "In", "In", "In", "In", "In", "In", "In", "P", "P", "P", "P", "P", "P", "In", "In", "In", "In", "In", "In", "As", "As", "As", "As", "As", "As", "In", "In", "In", "In", "In", "In", "P", "P", "P", "P", "P", "P", "In", "In", "In", "In", "In", "In", "As", "As", "As", "As", "As", "As", "In", "In", "In", "In", "In", "In", "P", "P", "P", "P", "P", "P", "In", "In", "In", "In", "In", "In", "As", "As", "As", "As", "As", "As", "In", "In", "In", "In", "In", "In", "P", "P", "P", "P", "P", "P", "In", "In", "In", "In", "In", "In", "As", "As", "As", "As", "As", "As", "In", "In", "In", "In", "In", "In", "P", "P", "P", "P", "P", "P", "In", "In", "In", "In", "In", "In", "As", "As", "As", "As", "As", "As", "In", "In", "In", "In", "In", "Pd", "In", "Pd", "Pd", "Pd", "Pd", "Pd", "Pd", "Pd", "Pd", "Pd", "Pd", "Si", "Si", "Si", "Si", "Si", "Si", "Si", "Si", "Si", "Si", "Pd", "Pd", "Pd", "Pd", "Pd", "Pd", "Pd", "Pd", "Pd", "Pd", "Si", "Si", "Si", "Si", "Si", "Si", "Si", "Si", "Si", "Si", "Pd", "Pd", "Pd", "Pd", "Pd", "Pd", "Pd", "Pd", "Pd", "Pd", "Si", "Si", "Si", "Si", "Si", "Si", "Si", "Si", "Si", "Si", "Pd", "Pd", "Pd", "Pd", "Pd", "Pd", "Pd", "Pd", "Pd", "Pd", "Si", "Si", "Si", "Si", "Si", "Si", "Si", "Si", "Si", "Si"], "cartesian_positions_angstrom": [[-2.835, 10.058, -19.866], [-0.203, 7.438, -19.878], [-7.961, 15.176, -19.867], [-4.141, 6.128, -19.846], [0.892, 1.062, -19.843], [2.246, 4.935, -19.822], [-5.463, 12.648, -19.764], [-9.327, 11.31, -19.784], [-6.725, 8.735, -19.744], [-1.591, 3.596, -19.772], [-2.448, 7.805, -18.898], [2.526, 2.68, -18.815], [-5.067, 10.462, -18.738], [-7.702, 12.988, -18.704], [0.102, 5.208, -18.653], [-5.911, 6.934, -17.994], [-3.414, 4.342, -17.948], [-8.549, 9.584, -17.94], [-0.898, 1.869, -17.943], [-11.079, 12.011, -17.962], [-3.313, 9.528, -17.233], [-0.807, 6.971, -17.236], [-3.646, 6.61, -17.188], [-8.559, 14.735, -17.183], [1.319, 1.462, -17.165], [1.93, 4.36, -17.118], [-5.967, 12.282, -17.039], [-6.305, 9.245, -17.083], [-8.905, 11.768, -17.039], [-1.252, 4.068, -17.032], [-3.61, 11.766, -15.697], [-1.144, 9.166, -15.681], [-6.421, 14.457, -15.343], [-4.593, 8.381, -15.219], [-1.977, 2.101, -15.188], [-1.79, 5.784, -14.996], [2.244, 2.714, -14.975], [-6.779, 10.886, -14.92], [-8.407, 14.912, -13.612], [-4.075, 6.259, -13.716], [0.107, 2.138, -13.579], [-8.818, 10.64, -13.496], [0.225, 6.326, -13.504], [-4.542, 10.7, -13.473], [-8.601, 12.827, -12.117], [-12.622, 12.776, -12.122], [0.11, 4.193, -12.06], [0.067, 8.395, -12.035], [-4.205, 8.518, -12.004], [-4.351, 12.816, -11.985], [-6.392, 8.49, -10.535], [-2.07, 8.493, -10.503], [2.229, 4.241, -10.524], [-2.049, 4.258, -10.514], [-6.484, 12.754, -10.492], [-10.613, 12.77, -10.452], [-6.377, 10.631, -8.96], [-10.627, 10.625, -8.948], [-2.117, 6.353, -8.946], [-2.125, 10.632, -8.949], [2.129, 2.158, -8.945], [2.133, 6.359, -8.973], [-4.247, 10.62, -7.501], [-8.495, 10.62, -7.501], [0.0, 6.372, -7.501], [-4.247, 6.372, -7.501], [-8.495, 14.868, -7.501], [0.0, 2.124, -7.501], [-4.247, 12.744, -6.048], [-8.495, 12.744, -6.048], [0.0, 8.496, -6.048], [-4.247, 8.496, -6.048], [0.0, 0.0, -6.048], [0.0, 4.248, -6.048], [-6.371, 12.744, -4.501], [-10.618, 12.744, -4.501], [-2.124, 8.496, -4.501], [-6.371, 8.496, -4.501], [2.124, 4.248, -4.501], [-2.124, 4.248, -4.501], [-6.371, 10.62, -2.952], [-10.618, 10.62, -2.952], [-2.124, 6.372, -2.952], [-2.124, 10.62, -2.952], [2.124, 2.124, -2.952], [2.124, 6.372, -2.952], [-4.247, 10.62, -1.5], [-8.495, 10.62, -1.5], [0.0, 6.372, -1.5], [-4.247, 6.372, -1.5], [-8.495, 14.868, -1.5], [0.0, 2.124, -1.5], [-4.247, 12.744, -0.047], [-8.495, 12.744, -0.047], [0.0, 8.496, -0.047], [-4.247, 8.496, -0.047], [0.0, 0.0, -0.047], [0.0, 4.248, -0.047], [-6.371, 12.744, 1.5], [-10.618, 12.744, 1.5], [-2.124, 8.496, 1.5], [-6.371, 8.496, 1.5], [2.124, 4.248, 1.5], [-2.124, 4.248, 1.5], [-6.371, 10.62, 3.048], [-10.618, 10.62, 3.048], [-2.124, 6.372, 3.048], [-2.124, 10.62, 3.048], [2.124, 2.124, 3.048], [2.124, 6.372, 3.048], [-4.247, 10.62, 4.501], [-8.495, 10.62, 4.501], [0.0, 6.372, 4.501], [-4.247, 6.372, 4.501], [-8.495, 14.868, 4.501], [0.0, 2.124, 4.501], [-4.247, 12.744, 5.954], [-8.495, 12.744, 5.954], [0.0, 8.496, 5.954], [-4.247, 8.496, 5.954], [0.0, 0.0, 5.954], [0.0, 4.248, 5.954], [-6.371, 12.744, 7.501], [-10.618, 12.744, 7.501], [-2.124, 8.496, 7.501], [-6.371, 8.496, 7.501], [2.124, 4.248, 7.501], [-2.124, 4.248, 7.501], [-6.359, 10.608, 9.048], [-10.603, 10.624, 9.026], [-2.123, 6.371, 9.078], [-2.133, 10.609, 9.056], [2.079, 2.129, 9.045], [2.106, 6.382, 9.068], [-8.502, 14.902, 10.422], [-8.492, 10.592, 10.467], [-4.251, 10.56, 10.511], [-4.267, 6.295, 10.509], [-0.023, 2.183, 10.534], [-0.0, 6.432, 10.55], [-8.414, 12.775, 11.826], [4.196, 4.251, 11.899], [-4.27, 12.71, 11.932], [-4.266, 8.398, 11.948], [-0.02, 4.329, 12.013], [-4.236, 4.262, 12.132], [-10.569, 12.688, 13.31], [-6.406, 8.426, 13.506], [-6.407, 12.66, 13.483], [2.155, 4.256, 13.545], [-2.232, 8.29, 13.632], [-2.065, 4.402, 13.726], [-2.976, 10.535, 14.855], [2.112, 1.953, 14.948], [-10.237, 10.618, 14.882], [-6.71, 10.518, 15.124], [-1.803, 2.1, 15.222], [-2.049, 6.438, 15.352], [-4.04, 4.833, 16.058], [-4.683, 11.205, 16.894], [2.934, 3.649, 16.953], [-2.266, 8.754, 16.969], [-7.369, 13.833, 17.013], [0.376, 6.394, 17.044], [-11.023, 12.412, 17.032], [0.325, 2.102, 16.938], [-8.69, 10.234, 17.023], [-5.983, 7.366, 17.074], [-1.609, 4.203, 17.21], [-9.561, 14.161, 17.832], [-1.962, 6.56, 17.833], [-6.892, 11.616, 17.823], [0.812, 4.191, 17.948], [-4.49, 9.09, 17.861], [-7.793, 8.376, 18.42], [-10.373, 10.768, 18.692], [-0.101, 0.516, 18.673], [-5.352, 5.774, 18.731], [-2.777, 3.111, 18.922], [-3.099, 5.425, 19.662], [2.451, 3.182, 19.691], [-0.19, 5.752, 19.71], [-0.467, 2.813, 19.665], [-5.2, 10.897, 19.641], [-2.732, 8.323, 19.687], [-7.761, 13.383, 19.701], [-8.089, 10.471, 19.706], [-10.648, 13.033, 19.741], [-5.672, 8.053, 19.733], [-0.476, 8.014, 20.65], [-2.99, 10.562, 20.638], [-5.52, 13.094, 20.636], [-8.054, 15.628, 20.646], [2.114, 5.434, 20.63], [-1.304, 4.583, 21.484], [-3.863, 7.152, 21.467], [-6.377, 9.733, 21.473], [-8.921, 12.224, 21.484], [1.27, 2.038, 21.478], [0.365, 6.237, 22.429], [-2.182, 8.793, 22.413], [-4.724, 11.35, 22.39], [-7.285, 13.9, 22.414], [2.896, 3.71, 22.423], [-3.537, 4.902, 22.444], [-6.094, 7.447, 22.452], [-8.634, 9.99, 22.44], [-11.182, 12.542, 22.461], [-0.978, 2.345, 22.445], [-1.878, 6.542, 23.423], [-4.432, 9.098, 23.399], [-6.977, 11.646, 23.398], [-9.535, 14.213, 23.421], [0.648, 3.997, 23.427], [-2.741, 3.143, 24.229], [-5.282, 5.7, 24.203], [-7.84, 8.254, 24.207], [-10.382, 10.804, 24.214], [-0.194, 0.614, 24.224], [-0.144, 5.737, 25.214], [-2.682, 8.288, 25.16], [-5.238, 10.842, 25.168], [-7.786, 13.394, 25.152], [2.384, 3.221, 25.175], [-3.04, 5.391, 25.219], [-5.585, 7.948, 25.195], [-8.134, 10.508, 25.212], [-10.691, 13.059, 25.197], [-0.501, 2.852, 25.243], [-0.445, 8.0, 26.165], [-3.001, 10.543, 26.125], [-5.506, 13.086, 26.148], [-8.092, 15.623, 26.161], [2.094, 5.469, 26.214], [-1.321, 4.616, 27.015], [-3.849, 7.169, 26.977], [-6.39, 9.689, 26.959], [-8.898, 12.231, 26.975], [1.265, 2.038, 26.981]]}}], "notes_on_the_results": {"notes": ["at electron barriers under 0.10 eV the Fermi level is inside r²SCAN's own conduction band, whose electrons may hold the barrier up", "the search could add or remove atoms at the chemical potentials given, as if from a reservoir, and the interface energy includes what that gained; had the two crystals been their only source, with pure elements left over or the alloy's proportions shifted, the same cells would give 1.26 J/m², or less if those elements reacted in turn", "along (001) this ordered alloy is a stack of pure planes, and the search tried only three of each face's four endings, so which parent compound's layer meets the contact, and a surplus of up to a plane, may come from that limit or from only a slight preference"]}, "run_times": ["structure search with the learned potential PET-MAD, 3 runs (234 to 240 atoms): 1,168 to 1,540 s each on 16 vCPUs (AMD EPYC).", "r²SCAN relaxation in our DFT code, 2 runs (239 to 240 atoms): 342 to 369 s each on 60 vCPUs (AMD EPYC, Intel Xeon).", "r²SCAN single point in our DFT code (240 atoms): 1,167 s on 60 vCPUs (AMD EPYC).", "r²SCAN single point in our DFT code (239 atoms): 310 s on 60 vCPUs (AMD EPYC)."]}